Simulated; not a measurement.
{"material": "amorphous Si₇₆B₂₄ oxynitride with 50% N", "nominal_atomic_percent": {"B": 9.58, "N": 30.03, "O": 30.03, "Si": 30.35}, "how_its_cells_were_made": "The learned potential PET-MAD-S 1.6 cooled 6 melts of about 98 atoms (starting temperature 4100 to 4400 K) at 110 to 120 K/ps, with its pressure corrected to DFT's, to 45% of their starting temperature, and then to 300 K in a few ps. VASP, in r²SCAN+rVV10 without spin, then relaxed each glass's atoms and volume at 0 K. Springs kept the hot anions from pairing. So fast a quench leaves more disorder than a real glass has, and the composition may really crystallise or unmix.", "cell": "Number 4 of 6. One cell's values scatter about the glass's.", "atoms_in_the_cell": {"B": 9, "N": 29, "O": 28, "Si": 29}, "structure": {"method": "A learned potential's quench, last relaxed in r²SCAN+rVV10 by our DFT code.", "cubic_cell_side_angstrom": 10.251, "positions_angstrom": {"B": [[3.97, 9.61, 6.12], [5.1, 0.66, 7.81], [8.58, 4.45, 6.39], [5.11, 8.97, 1.56], [4.74, 7.42, 3.47], [4.4, 5.59, 5.16], [6.45, 2.74, 8.25], [5.08, 0.95, 2.66], [6.98, 7.02, 8.53]], "N": [[5.08, 0.25, 6.41], [4.91, 0.15, 1.42], [7.89, 6.18, 9.3], [1.82, 0.6, 3.23], [7.43, 8.45, 8.74], [3.96, 4.41, 4.48], [5.7, 8.15, 2.67], [3.97, 5.72, 6.56], [1.73, 3.14, 3.55], [8.6, 3.99, 0.77], [6.01, 0.55, 3.65], [1.67, 4.33, 6.29], [8.91, 0.28, 7.48], [3.92, 0.44, 8.79], [8.21, 6.78, 3.74], [7.45, 4.82, 5.72], [0.33, 0.62, 5.65], [6.36, 1.26, 8.24], [8.29, 9.23, 3.49], [8.29, 1.63, 2.29], [1.53, 5.71, 3.06], [1.18, 9.19, 7.74], [9.2, 4.16, 3.43], [7.8, 1.17, 5.17], [0.65, 8.3, 3.53], [0.95, 4.13, 1.26], [6.68, 4.06, 3.11], [9.32, 3.09, 6.56], [4.3, 2.16, 2.89]], "O": [[5.88, 6.46, 7.99], [2.15, 9.06, 1.37], [1.53, 6.4, 7.95], [7.99, 7.87, 1.19], [5.54, 2.65, 5.23], [4.78, 2.58, 10.24], [2.94, 9.74, 5.24], [3.37, 7.58, 3.18], [3.68, 4.55, 1.46], [10.1, 1.88, 0.16], [3.95, 4.96, 9.14], [10.09, 7.75, 9.69], [6.06, 4.78, 0.34], [1.95, 6.96, 5.43], [2.28, 6.51, 0.6], [9.54, 8.3, 5.89], [9.5, 5.34, 7.01], [5.09, 6.6, 4.5], [7.51, 3.4, 8.8], [2.62, 1.6, 0.91], [4.54, 8.15, 0.59], [5.47, 3.58, 7.72], [3.76, 8.67, 7.11], [2.73, 1.96, 5.57], [8.07, 0.27, 10.14], [0.45, 3.89, 8.89], [2.56, 8.26, 9.33], [10.04, 9.96, 1.51]], "Si": [[10.16, 3.5, 0.12], [7.73, 0.57, 3.57], [2.97, 7.93, 0.65], [2.54, 3.49, 5.04], [9.3, 8.1, 4.28], [9.11, 1.48, 6.2], [0.25, 4.07, 7.28], [4.59, 4.19, 0.17], [5.2, 3.39, 3.81], [1.05, 7.75, 8.66], [8.1, 3.38, 2.33], [4.93, 5.14, 7.82], [1.04, 9.57, 2.44], [6.07, 1.15, 5.27], [7.65, 10.23, 8.59], [7.84, 5.09, 4.16], [1.89, 7.14, 3.83], [2.6, 1.98, 2.54], [10.13, 9.6, 6.71], [4.04, 1.15, 0.19], [0.56, 4.27, 2.99], [7.52, 4.63, 9.9], [2.29, 5.9, 6.6], [2.19, 5.22, 1.55], [7.43, 7.94, 2.72], [2.86, 9.44, 8.2], [9.11, 0.89, 0.95], [8.46, 7.64, 9.93], [1.87, 0.71, 4.93]]}}, "density": {"method": "The volume that VASP's r²SCAN+rVV10 gave after the learned potential's quench.", "known_error": "It was 4% from the measured density (root mean square) in 45 oxide glasses and dense films.", "g_per_cm3": 2.72}, "thermal_conductivity": {"method": "Calculated by the harmonic theory of Allen and Feldman, in r²SCAN+rVV10 without spin, by our plane-wave PAW DFT code. That relaxed the cell's atoms again at its volume, to 0.003 eV/Å, and found its force constants by perturbation theory, at 500 eV and Γ. They were interpolated to 4×4×4 wavevectors, with the long-ranged forces of the Born charges. A mode's diffusivity sums its couplings to the others by the heat flux, and we gave that sum's delta function a Gaussian's standard deviation of 2 meV, which is four spacings of the lower half of the modes. The modes have Bose–Einstein statistics, and the structure is frozen at every temperature. Anharmonicity, the long free paths of sound waves, any electrons' heat and a film's interfaces are left out.", "known_error": "It usually reads low, and it failed its check on films. For about 55 bulk oxide glasses at room temperature, it gave a median 0.8 of the measured value, and 0.65 to 1.1 for eight in ten. About a quarter of those were measured as diffusivities, which we multiplied by our own heat capacities. For 19 oxide and nitride films the median was 0.8 too, but that range was 0.5 to 1.6, and it predicted the changes between one laboratory's films no better than assuming none. In–Zn and In–Ga–Zn oxides read 0.45 to 0.75, and no oxide of Hf or Zr could be checked. Other temperatures are nearly unchecked, and the cold values can be much lower still, as Si₃N₄'s was at 100 K.", "at_300_k_w_per_m_k": 1.22, "along_x_y_and_z_at_300_k_w_per_m_k": [1.25, 1.21, 1.2], "by_temperature_w_per_m_k": {"100 K": 0.476, "150 K": 0.746, "200 K": 0.95, "250 K": 1.1, "300 K": 1.22, "400 K": 1.38, "500 K": 1.48, "600 K": 1.55}}, "dielectric_response": {"method": "Perturbation theory in r²SCAN+rVV10 by our DFT code, on a shifted 2×2×2 mesh, with the ions' part from the harmonic modes at Γ. One soft mode can dominate that part in a cell.", "known_error": "These weren't themselves checked against measurements. In 356 oxide cells both constants were a median 2% above those of a method in VASP, whose static constant erred by about 25% against measured oxides. That one was 1.6 to 1.8 times too high for five of nine films with much La or Zr, and only 0.4 to 0.6 of the four highest measured constants, those of Nb₂O₅, SrTa₂O₆, LaLuO₃ and a bismuth borate.", "electronic_dielectric_constant": 3.16, "static_dielectric_constant": 6.05, "mean_born_charges_e": {"B": 2.11, "N": -2.2, "O": -1.83, "Si": 3.31}}, "run_times": ["r²SCAN+rVV10 relaxation, perturbation theory with a field and Allen–Feldman sums in our DFT code (95 atoms): 311 s on 16 vCPUs (AMD EPYC)."]}